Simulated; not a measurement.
{"formula": "MgInSn2Se5", "space_group": "Cmc2_1", "property": "orbital make-up of the electronic states", "method": {"name": "r²SCAN+rVV10, with Löwdin's projections of the states", "program": "our DFT code", "known_error": "In our tests on 61 crystals, our DFT code and VASP agreed within 0.05 eV on a centre and 1 point on a share nine times in ten, but another choice of orbitals often changes a share by 10 to 60% of itself, and typically moves a centre by 0.1 eV, or by 0.3 for an early metal's d and 0.7 for a metal's p."}, "notes": ["Our DFT code projects the states on free atoms' orbitals, made orthogonal by Löwdin's method, and our own script averages over energy, so counts and shares are approximate.", "A shell's centre is the mean energy of the middle 80% of its filled states, over all its element's atoms, and its marks are the means around their 10% and 90% points. Its count includes its share of the bonds, so a formally empty shell has one too.", "Energies are from the Fermi level, and states are counted down to −17 eV. A shell may have gaps between its marks, so its centre is a mean and needn't be a level. Weight in a distant band can pull a mark far out, and the centre too.", "Densities of states are of both spins, and are converged to about 5%, except beside narrow peaks and in dips. Those at the Fermi level are averaged over about 0.1 eV, so beside a steep edge they take in its tail.", "The rest of the states lies in shells that aren't named, such as most elements' outer s, or in no orbital, as between the atoms. Most metals' empty p shells aren't projected on, so their neighbours' counts and shares take in part of that weight.", "These states are calculated without spin–orbit coupling, which would split In 5p, Se 4p and Sn 5p."], "values": {"filled_shells": {"In 5s": {"electrons_per_atom": 1.0, "centre_eV": -6.39, "lower_mark_eV": -13.1, "upper_mark_eV": -3.7}, "In 5p": {"electrons_per_atom": 1.7, "centre_eV": null, "lower_mark_eV": null, "upper_mark_eV": -1.5}, "Sn 5s": {"electrons_per_atom": 1.7, "centre_eV": -5.91, "lower_mark_eV": -9.1, "upper_mark_eV": -0.8}, "Sn 5p": {"electrons_per_atom": 1.8, "centre_eV": null, "lower_mark_eV": null, "upper_mark_eV": -1.0}, "Se 4p": {"electrons_per_atom": 4.6, "centre_eV": -2.45, "lower_mark_eV": -5.3, "upper_mark_eV": -0.9}}, "states_at_the_fermi_level_per_eV_per_atom": 0.17, "mean_states_per_eV_per_atom_in_ranges_from_the_fermi_level": {"−1.5 to 0 eV": 0.62, "−0.3 to 0 eV": 0.16, "0 to 0.3 eV": 0.27, "0 to 1.5 eV": 0.074}, "shares_at_the_fermi_level_percent": {"Se 4p": 59, "Sn 5s": 22, "Sn 5p": 14, "the rest": 4}, "states_at_the_fermi_level_per_eV_per_atom_of_its_element": {"In 5s": 0.002, "In 5p": 0.004, "Sn 5s": 0.17, "Sn 5p": 0.1, "Se 4p": 0.18}}, "structure": {"cell": {"a": 3.941, "b": 18.804, "c": 12.883}, "sites": [["Mg", "4a", 0, 0.1951, 0], ["In", "4a", 0, 0.4452, 0.3996], ["Sn", "4a", 0, 0.1217, 0.2961], ["Sn", "4a", 0, 0.167, 0.6631], ["Se", "4a", 0, 0.0464, 0.0236], ["Se", "4a", 0, 0.3063, 0.6477], ["Se", "4a", 0, 0.31, 0.3455], ["Se", "4a", 0, 0.3436, 0.0179], ["Se", "4a", 0, 0.4771, 0.7395]], "relaxed_in": "r²SCAN+rVV10", "starting_structure": "a calculated one from the Alexandria database"}, "ground_state": {"method": "r²SCAN+rVV10", "program": "our DFT code", "energy_above_hull_meV_per_atom": 105, "magnetic_order": "none"}, "notes_on_the_results": {"notes": ["Part of In 5p lies far down, among the s bands, which pull its lower mark down to −12.9 eV, and can pull its centre too, which comes out at −5.62 eV, so neither is given as a value.", "Part of Sn 5p lies far down, among the s bands, which pull its lower mark down to −12.6 eV, and can pull its centre too, which comes out at −3.93 eV, so neither is given as a value.", "Within 1.5 eV of the Fermi level the density of states, per eV and atom and averaged over about 0.1 eV, is highest (1.01) at −1.30 eV. Within 1.5 eV of the Fermi level it is lowest (0.000) at +1.15 eV."]}, "run_times": {"this_property": ["Our DFT code, r²SCAN+rVV10 single point with density of states (18 atoms, 243 k-points, 1,445-point k-mesh for the density of states): 4.8 min on 16 vCPUs (AMD EPYC)."]}}